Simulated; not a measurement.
{"material": "amorphous SiO₂/largely crystalline HfO₂ with an oxide layer of 75% W and 25% Ce", "family": "dipole layers between amorphous silica and largely crystalline hafnia", "design": {"dopant": "W", "codopant": "Ce", "share": 25}, "added_cations_1e14_per_cm2": {"Ce": 1.81, "W": 5.44}, "method": "Learned potentials made this structure. NEP89 quenched the two films, and PET-MAD relaxed them, and then, with every mass set to 25 u, melted the middle of the stack at 5000 K, held it at 3200 K for 4.5 ps, cooled it to 1400 K in 9 ps and then to 100 K, and relaxed it. r²SCAN at 500 eV (PAW, Γ point, dipole correction) then relaxed it for up to 12 steps, towards 0.12 eV/Å. Atoms tagged 0 stayed where the potentials put them, and those tagged 2 moved as one body. The undoped stacks' and crystalline oxides' values were calculated beforehand in the DFT code, with the same PAW files. A threshold shift is the vacuum step of a blank, which is the same stack with a layer of HfO₂, less this stack's.", "check_against_measurements": "This method missed its check: for six elements, differences between mean shifts were 0.32 V off, where 0.25 was allowed and predicting no change gives 0.44. That supports a large change's direction, and not its size. The other quantities are unchecked. No measured shift was compared for Ce. No measured shift was compared for W.", "limits": "There is no silicon channel, gate metal or fixed charge, and the layer was put at the interface by hand. The potentials have no explicit long-range electrostatics. PET-MAD's energies favour large dipoles more than r²SCAN's do, so it probably exaggerates differences between layers. The slab's free faces can set its gap. The melt's height is fixed by an assumed volume for each oxide, which the added thickness mostly repeats.", "note": "This is one small glass. Its step scatters from glass to glass by 0.6 to 1.2 V, depending on the layer, so only the mean of many is a prediction. A state's shares are as the DFT code divides it among the atoms, and another division would give other shares.", "zero_of_the_shifts": "The blank only adds HfO₂ to HfO₂, which should shift nothing, yet its vacuum step lies 0.26 ± 0.05 V from that of the stack with no layer, for an unknown cause. So the zero of these shifts is unsure by about that much, and those from the blank were mostly more negative than the measured ones.", "threshold_shift_of_all_cells_V": {"mean": -0.38, "standard_error": 0.066, "cells": 123, "mean_from_the_stack_with_no_layer": -0.108}, "r2SCAN": {"vacuum_step_hafnia_less_silica_eV": -1.094, "slab_gap_eV": 1.511, "highest_filled_state_shares": {"O": 0.95, "Si": 0.0, "Hf": 0.03, "W": 0.02, "Ce": 0.01}, "lowest_empty_state_shares": {"O": 0.04, "Si": 0.0, "Hf": 0.0, "W": 0.0, "Ce": 0.95}, "threshold_shift_V": -0.528, "largest_force_left_eV_per_angstrom": 0.165, "dopants": {"Ce": {"effective_coordination_number": 5.43, "oxygen_bond_angstrom": 2.243, "share_of_its_oxygens_on_Si": 0.17, "share_of_its_oxygens_on_Hf": 0.67}, "W": {"effective_coordination_number": 4.15, "oxygen_bond_angstrom": 1.808, "share_of_its_oxygens_on_Si": 0.28, "share_of_its_oxygens_on_Hf": 0.32}}, "Si_O_Si_bridges": 44, "oxygens_on_one_Si": 8, "O_O_bonds": 0}, "structure_from_the_learned_potentials": {"cell_angstrom": [10.5, 10.5, 30.0], "elements": "O Si O Si O O O Si Si Si Si O O O O O O O Si O O O O O O O O Si Si O O O Si Si Si Si O O O O O Si O Si Si O O Si O O O Si Si Si O O Si O O O O O O O O O O Si Si O O Si O O O O Hf O Hf O Hf O O O O O O O Hf O O O O Hf O Hf Hf Hf Hf Hf O O O O O O O O Hf Hf O O O O O O O O Hf Hf O O Hf O Hf O O Hf O Hf O Hf O O Hf O Hf O Hf Hf O Hf O O W W W O W O Ce O O O O O W O O O O O O O O W O O Ce O O O O O", "tags": "111000110111011110001100110111010010110011110001111000000001000001000001122112111111121221121221221122221211112111222112122222222112112122121122111111111111111111111111111111", "positions_angstrom": [[10.361, 2.574, 9.945], [4.339, 1.33, 12.982], [6.77, 2.456, 9.772], [8.991, 2.382, 6.152], [5.299, 9.043, 7.051], [9.316, 6.219, 5.066], [2.905, 0.606, 12.603], [9.527, 1.526, 10.873], [4.609, 7.704, 7.634], [1.248, 3.323, 10.37], [6.7, 2.326, 11.39], [2.052, 10.327, 10.175], [9.418, 9.768, 7.414], [1.102, 9.074, 12.111], [6.897, 5.624, 9.376], [1.761, 4.365, 9.277], [4.303, 5.117, 9.351], [3.86, 3.095, 7.94], [1.38, 1.75, 6.511], [6.755, 5.609, 5.059], [4.204, 2.953, 13.343], [4.903, 7.588, 9.23], [10.026, 8.776, 5.065], [5.055, 3.831, 5.8], [6.296, 3.688, 12.179], [8.743, 0.719, 9.682], [8.08, 2.36, 7.506], [5.448, 6.152, 9.804], [9.97, 5.357, 11.325], [8.794, 5.124, 12.44], [10.437, 7.407, 7.264], [8.264, 1.992, 11.829], [5.292, 5.45, 5.732], [2.692, 6.386, 6.083], [2.666, 0.98, 9.24], [8.342, 5.941, 8.692], [10.129, 5.386, 14.707], [9.43, 5.412, 9.775], [0.071, 2.704, 6.425], [8.96, 0.892, 5.448], [0.221, 0.918, 11.813], [1.634, 0.058, 11.727], [0.601, 4.226, 11.577], [10.38, 8.372, 11.308], [9.948, 10.167, 5.916], [8.339, 5.241, 7.251], [8.464, 3.611, 5.233], [7.602, 1.463, 8.773], [8.949, 8.964, 11.882], [0.071, 6.817, 11.635], [5.486, 1.274, 11.772], [4.161, 2.634, 6.418], [5.199, 0.071, 7.566], [8.218, 5.172, 5.632], [0.951, 0.298, 5.913], [2.693, 2.35, 5.746], [10.4, 7.28, 5.633], [2.547, 5.174, 7.176], [3.906, 0.121, 8.545], [10.341, 8.608, 9.69], [8.208, 7.57, 8.533], [5.4, 6.366, 7.099], [3.919, 6.022, 5.049], [6.625, 0.3, 8.274], [1.715, 1.569, 8.075], [2.526, 2.241, 10.374], [4.995, 1.237, 6.44], [9.597, 8.398, 8.264], [3.162, 4.442, 8.504], [3.12, 7.67, 6.977], [1.366, 6.71, 5.232], [8.709, 5.716, 13.948], [7.692, 3.206, 17.948], [1.847, 9.695, 24.947], [1.848, 6.197, 24.951], [7.931, 0.888, 19.031], [4.057, 4.451, 20.732], [1.845, 2.695, 24.947], [6.207, 10.144, 15.835], [6.378, 9.384, 17.568], [3.98, 0.97, 20.792], [2.717, 8.368, 18.673], [2.906, 2.719, 20.84], [7.864, 7.949, 19.334], [5.296, 7.901, 19.349], [4.252, 4.447, 22.938], [0.152, 4.538, 19.324], [9.502, 4.453, 22.936], [2.998, 7.946, 24.523], [5.402, 9.687, 21.26], [0.262, 7.974, 19.407], [9.505, 7.945, 22.938], [9.232, 5.385, 17.323], [2.994, 0.946, 24.52], [6.773, 0.948, 23.134], [1.376, 6.165, 19.496], [0.412, 9.695, 23.418], [5.663, 6.197, 23.422], [4.077, 8.006, 20.89], [9.264, 7.94, 20.792], [9.499, 0.952, 22.935], [1.527, 4.447, 23.133], [9.538, 9.699, 24.886], [9.536, 2.7, 24.887], [5.366, 2.714, 21.278], [9.54, 6.197, 24.893], [2.729, 4.575, 19.125], [8.13, 5.916, 20.689], [1.374, 9.729, 19.704], [9.422, 4.381, 20.897], [6.777, 4.448, 23.131], [7.321, 5.307, 14.714], [8.159, 9.74, 21.008], [4.079, 6.933, 16.218], [4.248, 0.947, 22.937], [7.099, 6.197, 24.95], [4.289, 9.698, 24.895], [2.844, 9.652, 21.07], [6.582, 2.579, 19.488], [8.244, 0.948, 24.519], [0.135, 9.652, 21.339], [4.289, 6.194, 24.891], [8.248, 7.946, 24.521], [1.532, 7.946, 23.131], [2.995, 4.445, 24.521], [7.096, 2.699, 24.948], [6.779, 7.946, 23.133], [5.659, 2.698, 23.421], [7.098, 9.696, 24.948], [6.672, 9.677, 19.464], [1.056, 3.777, 16.752], [5.66, 9.696, 23.422], [8.105, 2.791, 20.8], [0.149, 6.186, 21.278], [0.409, 2.697, 23.418], [6.206, 1.57, 16.531], [8.246, 4.448, 24.521], [1.523, 0.946, 23.131], [9.234, 0.956, 20.804], [0.411, 6.198, 23.421], [5.381, 0.954, 19.362], [6.567, 6.34, 19.461], [4.254, 7.952, 22.94], [4.286, 2.696, 24.89], [5.82, 6.255, 15.725], [7.598, 8.665, 13.151], [3.069, 8.345, 16.832], [5.419, 6.045, 11.413], [4.626, 4.744, 12.507], [3.08, 4.791, 11.801], [1.452, 2.661, 19.041], [8.265, 0.078, 16.365], [6.547, 6.438, 17.307], [6.244, 8.418, 12.153], [4.67, 5.74, 13.957], [4.106, 9.68, 16.37], [0.216, 5.282, 16.484], [7.416, 10.192, 14.007], [8.675, 7.329, 13.916], [1.66, 8.671, 15.927], [5.613, 4.452, 19.352], [0.143, 0.777, 19.426], [10.17, 1.885, 17.345], [1.351, 6.43, 17.343], [0.12, 2.668, 21.271], [8.48, 1.753, 16.987], [5.28, 4.507, 16.063], [6.328, 7.909, 14.898], [6.218, 2.948, 14.979], [2.653, 0.801, 19.124], [2.867, 6.372, 20.84], [8.332, 2.636, 15.364], [5.046, 0.811, 14.329], [5.403, 6.223, 21.267]]}, "structure_after_r2SCAN": {"cell_angstrom": [10.5, 10.5, 30.0], "elements": "O Si O Si O O O Si Si Si Si O O O O O O O Si O O O O O O O O Si Si O O O Si Si Si Si O O O O O Si O Si Si O O Si O O O Si Si Si O O Si O O O O O O O O O O Si Si O O Si O O O O Hf O Hf O Hf O O O O O O O Hf O O O O Hf O Hf Hf Hf Hf Hf O O O O O O O O Hf Hf O O O O O O O O Hf Hf O O Hf O Hf O O Hf O Hf O Hf O O Hf O Hf O Hf Hf O Hf O O W W W O W O Ce O O O O O W O O O O O O O O W O O Ce O O O O O", "tags": "111000110111011110001100110111010010110011110001111000000001000001000001122112111111121221121221221122221211112111222112122222222112112122121122111111111111111111111111111111", "positions_angstrom": [[10.373, 2.526, 9.954], [4.354, 1.228, 12.945], [6.791, 2.442, 9.766], [8.991, 2.382, 6.152], [5.299, 9.043, 7.051], [9.316, 6.219, 5.066], [2.919, 0.533, 12.552], [9.537, 1.472, 10.869], [4.609, 7.704, 7.634], [1.26, 3.287, 10.365], [6.716, 2.273, 11.375], [2.023, 10.293, 10.131], [9.418, 9.768, 7.414], [1.142, 8.998, 12.083], [6.892, 5.636, 9.381], [1.764, 4.331, 9.274], [4.292, 5.109, 9.365], [3.86, 3.095, 7.94], [1.38, 1.75, 6.511], [6.755, 5.609, 5.059], [4.261, 2.834, 13.356], [4.897, 7.573, 9.236], [10.026, 8.776, 5.065], [5.055, 3.831, 5.8], [6.311, 3.632, 12.15], [8.75, 0.691, 9.664], [8.08, 2.36, 7.506], [5.439, 6.138, 9.83], [9.969, 5.298, 11.314], [8.809, 5.024, 12.433], [10.437, 7.407, 7.264], [8.27, 1.915, 11.835], [5.292, 5.45, 5.732], [2.692, 6.386, 6.083], [2.658, 0.961, 9.232], [8.342, 5.941, 8.692], [10.182, 5.032, 14.703], [9.423, 5.372, 9.764], [0.071, 2.704, 6.425], [8.96, 0.892, 5.448], [0.218, 0.831, 11.795], [1.638, -0.014, 11.696], [0.618, 4.185, 11.567], [10.392, 8.308, 11.319], [9.948, 10.167, 5.916], [8.339, 5.241, 7.251], [8.464, 3.611, 5.233], [7.614, 1.451, 8.766], [8.988, 8.866, 11.989], [0.076, 6.752, 11.622], [5.52, 1.201, 11.749], [4.161, 2.634, 6.418], [5.199, 0.071, 7.566], [8.218, 5.172, 5.632], [0.951, 0.298, 5.913], [2.693, 2.35, 5.746], [10.4, 7.28, 5.633], [2.547, 5.174, 7.176], [3.906, 0.121, 8.545], [10.314, 8.59, 9.71], [8.208, 7.57, 8.533], [5.4, 6.366, 7.099], [3.919, 6.022, 5.049], [6.625, 0.3, 8.274], [1.715, 1.569, 8.075], [2.536, 2.206, 10.374], [4.995, 1.237, 6.44], [9.597, 8.398, 8.264], [3.162, 4.442, 8.504], [3.12, 7.67, 6.977], [1.366, 6.71, 5.232], [8.786, 5.481, 13.995], [7.479, 2.684, 18.203], [1.671, 9.085, 25.152], [1.672, 5.587, 25.156], [7.731, 0.331, 19.284], [3.876, 3.864, 20.927], [1.669, 2.085, 25.152], [6.116, 9.696, 15.995], [6.05, 8.948, 17.73], [3.793, 0.371, 20.996], [2.428, 8.217, 18.328], [2.746, 2.131, 21.084], [7.688, 7.385, 19.524], [5.108, 7.3, 19.5], [4.076, 3.838, 23.143], [-0.078, 3.898, 19.5], [9.325, 3.843, 23.142], [2.822, 7.336, 24.728], [5.257, 9.092, 21.456], [0.135, 7.346, 19.596], [9.329, 7.335, 23.143], [9.229, 4.553, 17.249], [2.818, 0.336, 24.725], [6.596, 0.338, 23.339], [1.146, 5.494, 19.641], [0.236, 9.085, 23.623], [5.486, 5.587, 23.627], [3.978, 7.384, 21.12], [9.121, 7.356, 20.98], [9.322, 0.342, 23.14], [1.351, 3.838, 23.338], [9.362, 9.089, 25.091], [9.36, 2.09, 25.092], [5.194, 2.128, 21.49], [9.364, 5.587, 25.098], [2.524, 3.93, 19.342], [7.957, 5.296, 20.805], [1.216, 9.128, 19.804], [9.233, 3.772, 21.108], [6.6, 3.839, 23.337], [7.41, 5.028, 14.764], [7.994, 9.134, 21.209], [4.229, 6.539, 16.456], [4.072, 0.337, 23.142], [6.923, 5.587, 25.156], [4.113, 9.088, 25.1], [2.701, 8.985, 21.145], [6.402, 1.995, 19.751], [8.067, 0.338, 24.724], [-0.018, 9.035, 21.518], [4.113, 5.585, 25.096], [8.072, 7.336, 24.727], [1.356, 7.337, 23.336], [2.818, 3.835, 24.726], [6.92, 2.089, 25.154], [6.603, 7.336, 23.338], [5.482, 2.088, 23.626], [6.922, 9.086, 25.153], [6.492, 9.106, 19.647], [1.101, 3.183, 16.683], [5.484, 9.086, 23.627], [7.931, 2.188, 21.051], [-0.031, 5.564, 21.477], [0.233, 2.088, 23.623], [6.116, 1.162, 16.587], [8.07, 3.838, 24.726], [1.347, 0.336, 23.336], [9.073, 0.338, 21.001], [0.235, 5.588, 23.627], [5.186, 0.388, 19.571], [6.4, 5.753, 19.602], [4.078, 7.343, 23.145], [4.11, 2.087, 25.095], [5.924, 5.881, 15.831], [7.716, 8.47, 13.308], [3.05, 7.946, 16.641], [5.392, 5.982, 11.436], [4.67, 4.66, 12.555], [3.108, 4.688, 11.886], [1.263, 2.06, 19.272], [8.138, -0.379, 16.673], [6.615, 5.882, 17.453], [6.339, 8.165, 12.369], [4.738, 5.618, 14.04], [3.975, 9.331, 16.033], [0.243, 4.681, 16.484], [7.442, 9.949, 14.226], [8.768, 7.105, 14.032], [1.737, 7.779, 15.562], [5.412, 3.868, 19.553], [-0.056, 0.125, 19.579], [9.999, 1.518, 17.671], [1.202, 5.806, 17.56], [-0.041, 2.051, 21.454], [8.331, 1.333, 17.212], [5.328, 4.121, 15.989], [6.422, 7.596, 15.122], [6.243, 2.499, 14.993], [2.471, 0.273, 19.358], [2.697, 5.847, 20.897], [8.315, 2.19, 15.582], [5.058, 0.634, 14.269], [5.245, 5.629, 21.469]]}, "run_times": ["melt and quench of 2 cells with the learned potential PET-MAD, 64 runs (174 atoms): 2,205 to 5,605 s each on 4 vCPUs (AMD EPYC, Intel Xeon).", "r²SCAN relaxation, 128 runs (174 atoms): 479 to 16,549 s each on 16 vCPUs (AMD EPYC, Intel Xeon).", "HSE06 single point, 4 runs (174 atoms): 662 to 1,140 s each on 16 vCPUs (AMD EPYC, Intel Xeon)."]}